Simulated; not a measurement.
{"material": "amorphous Hf₀.₈Ti₀.₂O₁.₂₂N₀.₅₂ on 4H-SiC", "family": "amorphous insulators on GaN and silicon carbide", "design": {"channel": "4H-SiC", "host": "Hf", "guest": "Ti", "share": 0.2, "nitrogen": 0.3}, "what": "one periodic stack of amorphous Hf₀.₈Ti₀.₂O₁.₂₂N₀.₅₂ and 4H-SiC(0001), with two interfaces", "formula": "Hf29Ti7C120H24N22O51Si120", "method": "Quenched from the melt with the learned potential PET-MAD, and partly relaxed in r²SCAN with the channel's inner planes held. The barriers use this stack's line-up, HSE06 edges for the channel, and dielectric-dependent PBE0 edges for the vibrating glass. The channel is two mirrored halves, whose backs are capped with hydrogen and face each other across a gap.", "check_against_measurements": {"summary": "Barriers for holes were compared with 18 photoemission values from three groups, mostly of simple oxides on GaN. A change of insulator within one group's values was 0.63 eV off, against 1.03 eV for predicting no change, but among the metal oxides alone it was hardly better than predicting no change. Barriers for electrons failed the same check (1.6 eV off, no better than no change), and oxynitrides, the interface's own dipole and the other properties are unchecked.", "properties": {"barrier for holes": {"bar": "missed, with an error in a change of 0.63 eV, where 0.5 was allowed and predicting no change gives 1.03", "least_change_taken_as_resolved": "0.65 eV"}}, "failed": {"barrier for electrons": "an error in a change of 1.63 eV, against a bar of 0.50 and 1.60 for predicting no change"}}, "known_limit": "Against 12 measured cases on GaN and SiC, ten of this method's conduction edges were within about 0.8 eV, as often high as low. MgO's was about 3 eV too low, and that of an oxide of Al and Ti 1.5 eV too high. So a change in the barrier for electrons between insulators was no better than predicting none.", "caveats": ["By our own rule, a cell is partly crystallised if its cations' strongest Bragg peak is over half a perfect crystal's. Glassy ones have 0.15 to 0.4 of it, and some lie between.", "The hybrid's gaps of these glasses can miss those of real films by about 2 eV either way. Silica's is 9.9 eV against a measured 8.9 (Afanas'ev and Stesmans, 2000), and MgO's barriers on GaN are 2.3 eV for holes and 0.1 for electrons, against a measured 1.2 and 2.8 (Supardan and colleagues, 2019)."], "against_photoemission": "This very pair wasn't compared. In the check's HfO₂ on 4H-SiC, the insulator's conduction edge over the channel's valence edge is 0.23 eV above one group's measured value, and the barrier for holes is 0.57 eV above one group's measured value. Nitrogen moves the valence edge, and this design may miss by another amount.", "quench_ps": 13.8, "partly_crystallised": false, "strongest_bragg_peak_of_the_cations": 0.298, "barriers_ev": {"electrons": -0.49, "holes": 1.345}, "r2scan_gap_at_one_k_point_ev": 1.385, "largest_force_left_ev_angstrom": 0.155, "structure_from_learned_potential": {"lattice_angstrom": [[9.228, 5.328, 0.0], [-9.228, 5.328, 0.0], [0.0, 0.0, 43.827]], "sites_fractional": [["Si", 0.0013, 0.4997, 0.6274], ["Si", 0.1676, 0.8328, 0.6255], ["Si", 0.0014, 0.0027, 0.6243], ["Si", 0.1659, 0.3345, 0.6265], ["Si", 0.334, 0.6675, 0.6255], ["Si", 0.3338, 0.1681, 0.6256], ["Si", 0.4992, 0.4994, 0.6265], ["Si", 0.6658, 0.8336, 0.6247], ["Si", 0.5007, 0.0044, 0.6241], ["Si", 0.6687, 0.338, 0.6261], ["Si", 0.8357, 0.6682, 0.6252], ["Si", 0.833, 0.168, 0.6256], ["C", 0.1675, 0.6664, 0.6118], ["C", 0.3317, 0.0001, 0.611], ["C", 0.1676, 0.1693, 0.6111], ["C", 0.3338, 0.5013, 0.6116], ["C", 0.4996, 0.8343, 0.6109], ["C", 0.5005, 0.3349, 0.611], ["C", 0.6675, 0.6669, 0.6117], ["C", 0.8323, 0.0003, 0.6112], ["C", 0.6678, 0.1701, 0.6111], ["C", 0.8368, 0.5029, 0.6114], ["C", 0.0014, 0.8341, 0.611], ["C", 0.9999, 0.3343, 0.6113], ["Si", 0.1666, 0.6662, 0.5682], ["Si", 0.3327, 0.0, 0.5679], ["Si", 0.167, 0.1676, 0.5681], ["Si", 0.3332, 0.5001, 0.5683], ["Si", 0.4997, 0.8332, 0.5678], ["Si", 0.4999, 0.3337, 0.5682], ["Si", 0.6667, 0.6662, 0.5681], ["Si", 0.833, 0.0002, 0.5679], ["Si", 0.6672, 0.1677, 0.568], ["Si", 0.8341, 0.5005, 0.5683], ["Si", 0.0002, 0.8331, 0.5678], ["Si", 0.9999, 0.3337, 0.5683], ["C", 0.1667, 0.5, 0.5536], ["C", 0.3333, 0.8333, 0.5536], ["C", 0.1667, 1.0, 0.5536], ["C", 0.3333, 0.3333, 0.5536], ["C", 0.5, 0.6667, 0.5536], ["C", 0.5, 0.1667, 0.5536], ["C", 0.6667, 0.5, 0.5536], ["C", 0.8333, 0.8333, 0.5536], ["C", 0.6667, 1.0, 0.5536], ["C", 0.8333, 0.3333, 0.5536], ["C", 0.0, 0.6667, 0.5536], ["C", 0.0, 0.1667, 0.5536], ["Si", 0.1667, 0.5, 0.5104], ["Si", 0.3333, 0.8333, 0.5104], ["Si", 0.1667, 1.0, 0.5104], ["Si", 0.3333, 0.3333, 0.5104], ["Si", 0.5, 0.6667, 0.5104], ["Si", 0.5, 0.1667, 0.5104], ["Si", 0.6667, 0.5, 0.5104], ["Si", 0.8333, 0.8333, 0.5104], ["Si", 0.6667, 1.0, 0.5104], ["Si", 0.8333, 0.3333, 0.5104], ["Si", 0.0, 0.6667, 0.5104], ["Si", 0.0, 0.1667, 0.5104], ["C", 0.1667, 0.6667, 0.496], ["C", 0.3333, 0.0, 0.496], ["C", 0.1667, 0.1667, 0.496], ["C", 0.3333, 0.5, 0.496], ["C", 0.5, 0.8333, 0.496], ["C", 0.5, 0.3333, 0.496], ["C", 0.6667, 0.6667, 0.496], ["C", 0.8333, 0.0, 0.496], ["C", 0.6667, 0.1667, 0.496], ["C", 0.8333, 0.5, 0.496], ["C", 0.0, 0.8333, 0.496], ["C", 0.0, 0.3333, 0.496], ["Si", 0.1667, 0.6667, 0.4529], ["Si", 0.3333, 0.0, 0.4529], ["Si", 0.1667, 0.1667, 0.4529], ["Si", 0.3333, 0.5, 0.4529], ["Si", 0.5, 0.8333, 0.4529], ["Si", 0.5, 0.3333, 0.4529], ["Si", 0.6667, 0.6667, 0.4529], ["Si", 0.8333, 0.0, 0.4529], ["Si", 0.6667, 0.1667, 0.4529], ["Si", 0.8333, 0.5, 0.4529], ["Si", 0.0, 0.8333, 0.4529], ["Si", 0.0, 0.3333, 0.4529], ["C", 1.0, 0.5, 0.4387], ["C", 0.1667, 0.8333, 0.4387], ["C", 0.0, 0.0, 0.4387], ["C", 0.1667, 0.3333, 0.4387], ["C", 0.3333, 0.6667, 0.4387], ["C", 0.3333, 0.1667, 0.4387], ["C", 0.5, 0.5, 0.4387], ["C", 0.6667, 0.8333, 0.4387], ["C", 0.5, 1.0, 0.4387], ["C", 0.6667, 0.3333, 0.4387], ["C", 0.8333, 0.6667, 0.4387], ["C", 0.8333, 0.1667, 0.4387], ["Si", 1.0, 0.5, 0.3955], ["Si", 0.1667, 0.8333, 0.3955], ["Si", 0.0, 0.0, 0.3955], ["Si", 0.1667, 0.3333, 0.3955], ["Si", 0.3333, 0.6667, 0.3955], ["Si", 0.3333, 0.1667, 0.3955], ["Si", 0.5, 0.5, 0.3955], ["Si", 0.6667, 0.8333, 0.3955], ["Si", 0.5, 1.0, 0.3955], ["Si", 0.6667, 0.3333, 0.3955], ["Si", 0.8333, 0.6667, 0.3955], ["Si", 0.8333, 0.1667, 0.3955], ["C", 0.1667, 0.6667, 0.3811], ["C", 0.3333, 0.0, 0.3811], ["C", 0.1667, 0.1667, 0.3811], ["C", 0.3333, 0.5, 0.3811], ["C", 0.5, 0.8333, 0.3811], ["C", 0.5, 0.3333, 0.3811], ["C", 0.6667, 0.6667, 0.3811], ["C", 0.8333, 0.0, 0.3811], ["C", 0.6667, 0.1667, 0.3811], ["C", 0.8333, 0.5, 0.3811], ["C", 0.0, 0.8333, 0.3811], ["C", 0.0, 0.3333, 0.3811], ["H", 0.1667, 0.6667, 0.3567], ["H", 0.3333, 0.0, 0.3567], ["H", 0.1667, 0.1667, 0.3567], ["H", 0.3333, 0.5, 0.3567], ["H", 0.5, 0.8333, 0.3567], ["H", 0.5, 0.3333, 0.3567], ["H", 0.6667, 0.6667, 0.3567], ["H", 0.8333, 0.0, 0.3567], ["H", 0.6667, 0.1667, 0.3567], ["H", 0.8333, 0.5, 0.3567], ["H", 0.0, 0.8333, 0.3567], ["H", 0.0, 0.3333, 0.3567], ["Si", 0.9969, 0.5028, 0.9993], ["Si", 0.1622, 0.8347, 0.9991], ["Si", 0.9986, 0.0048, 0.9994], ["Si", 0.1642, 0.337, 0.9956], ["Si", 0.3259, 0.6679, 0.0002], ["Si", 0.3336, 0.1716, 0.0004], ["Si", 0.4949, 0.5045, 0.0005], ["Si", 0.6658, 0.8368, 0.9994], ["Si", 0.4943, 0.9989, 0.0011], ["Si", 0.6651, 0.3392, 0.0002], ["Si", 0.8327, 0.6717, 0.0003], ["Si", 0.8298, 0.1702, 0.9982], ["C", 0.1625, 0.6692, 0.0145], ["C", 0.3298, 0.0015, 0.0143], ["C", 0.166, 0.1725, 0.0132], ["C", 0.3271, 0.5014, 0.0133], ["C", 0.4972, 0.8333, 0.0139], ["C", 0.4982, 0.3382, 0.0146], ["C", 0.6646, 0.6705, 0.0143], ["C", 0.8308, 0.0034, 0.0137], ["C", 0.6626, 0.1686, 0.0139], ["C", 0.8323, 0.5038, 0.0145], ["C", 0.9983, 0.8374, 0.0142], ["C", 0.9985, 0.3354, 0.0124], ["Si", 0.1657, 0.667, 0.0574], ["Si", 0.3325, 0.0001, 0.0574], ["Si", 0.1665, 0.1684, 0.0568], ["Si", 0.3314, 0.4995, 0.0569], ["Si", 0.4997, 0.8331, 0.0574], ["Si", 0.4997, 0.3341, 0.0575], ["Si", 0.6665, 0.6677, 0.0574], ["Si", 0.8329, 0.0005, 0.057], ["Si", 0.6662, 0.167, 0.0572], ["Si", 0.8334, 0.5007, 0.0574], ["Si", 0.9999, 0.834, 0.0572], ["Si", 0.0003, 0.3335, 0.0564], ["C", 0.1667, 0.5, 0.0717], ["C", 0.3333, 0.8333, 0.0717], ["C", 0.1667, 1.0, 0.0717], ["C", 0.3333, 0.3333, 0.0717], ["C", 0.5, 0.6667, 0.0717], ["C", 0.5, 0.1667, 0.0717], ["C", 0.6667, 0.5, 0.0717], ["C", 0.8333, 0.8333, 0.0717], ["C", 0.6667, 1.0, 0.0717], ["C", 0.8333, 0.3333, 0.0717], ["C", 0.0, 0.6667, 0.0717], ["C", 0.0, 0.1667, 0.0717], ["Si", 0.1667, 0.5, 0.1149], ["Si", 0.3333, 0.8333, 0.1149], ["Si", 0.1667, 1.0, 0.1149], ["Si", 0.3333, 0.3333, 0.1149], ["Si", 0.5, 0.6667, 0.1149], ["Si", 0.5, 0.1667, 0.1149], ["Si", 0.6667, 0.5, 0.1149], ["Si", 0.8333, 0.8333, 0.1149], ["Si", 0.6667, 1.0, 0.1149], ["Si", 0.8333, 0.3333, 0.1149], ["Si", 0.0, 0.6667, 0.1149], ["Si", 0.0, 0.1667, 0.1149], ["C", 0.1667, 0.6667, 0.1293], ["C", 0.3333, 0.0, 0.1293], ["C", 0.1667, 0.1667, 0.1293], ["C", 0.3333, 0.5, 0.1293], ["C", 0.5, 0.8333, 0.1293], ["C", 0.5, 0.3333, 0.1293], ["C", 0.6667, 0.6667, 0.1293], ["C", 0.8333, 0.0, 0.1293], ["C", 0.6667, 0.1667, 0.1293], ["C", 0.8333, 0.5, 0.1293], ["C", 0.0, 0.8333, 0.1293], ["C", 0.0, 0.3333, 0.1293], ["Si", 0.1667, 0.6667, 0.1724], ["Si", 0.3333, 0.0, 0.1724], ["Si", 0.1667, 0.1667, 0.1724], ["Si", 0.3333, 0.5, 0.1724], ["Si", 0.5, 0.8333, 0.1724], ["Si", 0.5, 0.3333, 0.1724], ["Si", 0.6667, 0.6667, 0.1724], ["Si", 0.8333, 0.0, 0.1724], ["Si", 0.6667, 0.1667, 0.1724], ["Si", 0.8333, 0.5, 0.1724], ["Si", 0.0, 0.8333, 0.1724], ["Si", 0.0, 0.3333, 0.1724], ["C", 1.0, 0.5, 0.1866], ["C", 0.1667, 0.8333, 0.1866], ["C", 0.0, 0.0, 0.1866], ["C", 0.1667, 0.3333, 0.1866], ["C", 0.3333, 0.6667, 0.1866], ["C", 0.3333, 0.1667, 0.1866], ["C", 0.5, 0.5, 0.1866], ["C", 0.6667, 0.8333, 0.1866], ["C", 0.5, 1.0, 0.1866], ["C", 0.6667, 0.3333, 0.1866], ["C", 0.8333, 0.6667, 0.1866], ["C", 0.8333, 0.1667, 0.1866], ["Si", 1.0, 0.5, 0.2298], ["Si", 0.1667, 0.8333, 0.2298], ["Si", 0.0, 0.0, 0.2298], ["Si", 0.1667, 0.3333, 0.2298], ["Si", 0.3333, 0.6667, 0.2298], ["Si", 0.3333, 0.1667, 0.2298], ["Si", 0.5, 0.5, 0.2298], ["Si", 0.6667, 0.8333, 0.2298], ["Si", 0.5, 1.0, 0.2298], ["Si", 0.6667, 0.3333, 0.2298], ["Si", 0.8333, 0.6667, 0.2298], ["Si", 0.8333, 0.1667, 0.2298], ["C", 0.1667, 0.6667, 0.2442], ["C", 0.3333, 0.0, 0.2442], ["C", 0.1667, 0.1667, 0.2442], ["C", 0.3333, 0.5, 0.2442], ["C", 0.5, 0.8333, 0.2442], ["C", 0.5, 0.3333, 0.2442], ["C", 0.6667, 0.6667, 0.2442], ["C", 0.8333, 0.0, 0.2442], ["C", 0.6667, 0.1667, 0.2442], ["C", 0.8333, 0.5, 0.2442], ["C", 0.0, 0.8333, 0.2442], ["C", 0.0, 0.3333, 0.2442], ["H", 0.1667, 0.6667, 0.2686], ["H", 0.3333, 0.0, 0.2686], ["H", 0.1667, 0.1667, 0.2686], ["H", 0.3333, 0.5, 0.2686], ["H", 0.5, 0.8333, 0.2686], ["H", 0.5, 0.3333, 0.2686], ["H", 0.6667, 0.6667, 0.2686], ["H", 0.8333, 0.0, 0.2686], ["H", 0.6667, 0.1667, 0.2686], ["H", 0.8333, 0.5, 0.2686], ["H", 0.0, 0.8333, 0.2686], ["H", 0.0, 0.3333, 0.2686], ["Hf", 0.0246, 0.8717, 0.6912], ["O", 0.0646, 0.2387, 0.8364], ["O", 0.4899, 0.9885, 0.9625], ["N", 0.1469, 0.637, 0.8402], ["N", 0.563, 0.2003, 0.898], ["N", 0.6626, 0.3455, 0.961], ["N", 0.6756, 0.3556, 0.6646], ["Hf", 0.416, 0.0238, 0.7996], ["Ti", 0.1716, 0.6795, 0.6964], ["Hf", 0.8326, 0.9707, 0.7505], ["Hf", 0.9083, 0.2398, 0.8099], ["N", 0.6847, 0.7346, 0.8426], ["O", 0.8443, 0.8437, 0.7151], ["N", 0.9903, 0.1862, 0.903], ["N", 0.1646, 0.3413, 0.6654], ["N", 0.3514, 0.3464, 0.7234], ["O", 0.53, 0.0112, 0.765], ["O", 0.2248, 0.0579, 0.8946], ["O", 0.6676, 0.509, 0.7169], ["Hf", 0.4743, 0.4961, 0.7582], ["O", 0.1703, 0.3464, 0.9575], ["O", 0.0214, 0.0918, 0.7819], ["O", 0.6515, 0.8235, 0.6628], ["N", 0.3394, 0.8019, 0.7193], ["Hf", 0.8197, 0.7222, 0.8744], ["O", 0.3389, 0.6761, 0.6646], ["O", 0.3182, 0.6753, 0.9624], ["Hf", 0.1742, 0.013, 0.9401], ["O", 0.5467, 0.1994, 0.7203], ["N", 0.1571, 0.8355, 0.9596], ["O", 0.9051, 0.9097, 0.898], ["O", 0.3495, 0.5628, 0.8352], ["O", 0.8137, 0.1384, 0.7703], ["O", 0.1598, 0.8227, 0.6638], ["O", 0.6636, 0.9602, 0.7238], ["O", 0.5566, 0.2389, 0.7857], ["O", 0.492, 0.3651, 0.8463], ["Ti", 0.1514, 0.3531, 0.9141], ["Ti", 0.2438, 0.6266, 0.8057], ["Hf", 0.4947, 0.3043, 0.6913], ["O", 0.677, 0.5606, 0.8982], ["O", 0.4964, 0.5119, 0.9631], ["Ti", 0.1036, 0.8221, 0.7558], ["O", 0.1461, 0.4954, 0.7186], ["Hf", 0.6788, 0.2144, 0.7528], ["O", 0.8628, 0.358, 0.724], ["O", 0.653, 0.9979, 0.9112], ["O", 0.496, 0.8715, 0.8611], ["N", 0.2333, 0.9994, 0.7803], ["Hf", 0.2961, 0.3495, 0.8324], ["Hf", 0.6572, 0.5145, 0.9413], ["O", 0.8158, 0.3168, 0.845], ["Hf", 0.656, 0.3643, 0.8222], ["Hf", 0.5965, 0.8399, 0.8241], ["O", 0.3127, 0.799, 0.909], ["Hf", 0.3184, 0.6677, 0.8745], ["O", 0.3423, 0.1689, 0.6626], ["O", 0.257, 0.3143, 0.8816], ["N", 0.5019, 0.1282, 0.8411], ["O", 0.5019, 0.0032, 0.6613], ["Hf", 0.4784, 0.7999, 0.7557], ["O", 0.8231, 0.6685, 0.9628], ["N", 0.8168, 0.1663, 0.9592], ["Hf", 0.0685, 0.0893, 0.8724], ["O", 0.3169, 0.324, 0.7853], ["Ti", 0.0856, 0.9914, 0.8061], ["N", 0.1204, 0.5047, 0.8973], ["Ti", 0.4187, 0.1887, 0.8728], ["O", 0.7442, 0.0511, 0.832], ["N", 0.505, 0.6601, 0.7206], ["O", 0.9777, 0.6626, 0.8962], ["O", 0.839, 0.1675, 0.663], ["O", 0.0053, 0.9969, 0.6612], ["Hf", 0.7756, 0.704, 0.8046], ["N", 0.0033, 0.5006, 0.667], ["O", 0.6623, 0.8407, 0.9607], ["O", 0.825, 0.5753, 0.8381], ["O", 0.2306, 0.1269, 0.8366], ["N", 0.9571, 0.8176, 0.7775], ["Hf", 0.6348, 0.0868, 0.869], ["N", 0.0021, 0.0103, 0.9604], ["Hf", 0.1157, 0.6644, 0.9314], ["Ti", 0.0165, 0.4749, 0.7575], ["O", 0.3343, 0.1668, 0.9628], ["O", 0.3664, 0.5908, 0.7729], ["O", 0.0036, 0.5156, 0.9622], ["O", 0.8428, 0.6779, 0.6645], ["O", 0.1203, 0.6584, 0.7729], ["Hf", 0.5128, 0.8715, 0.6899], ["N", 0.0202, 0.6907, 0.717], ["N", 0.6749, 0.8146, 0.78], ["O", 0.1483, 0.9925, 0.7255], ["O", 0.0897, 0.4077, 0.7859], ["N", 0.3978, 0.815, 0.8018], ["Hf", 0.9773, 0.5206, 0.8654], ["O", 0.9753, 0.8973, 0.8407], ["N", 0.4966, 0.5033, 0.6661], ["O", 0.4503, 0.6514, 0.9045], ["Hf", 0.6646, 0.6742, 0.6939], ["Hf", 0.6388, 0.1661, 0.9408], ["Hf", 0.9915, 0.2953, 0.692], ["O", 0.8386, 0.3834, 0.7837], ["Hf", 0.1917, 0.1776, 0.7485], ["O", 0.6301, 0.509, 0.7894], ["Hf", 0.4817, 0.8009, 0.9339], ["Hf", 0.3282, 0.4885, 0.6934], ["O", 0.0177, 0.1685, 0.7255], ["Hf", 0.855, 0.0274, 0.9336], ["Hf", 0.8376, 0.4948, 0.6927]]}, "structure_after_r2scan": {"lattice_angstrom": [[9.228, 5.328, 0.0], [-9.228, 5.328, 0.0], [0.0, 0.0, 43.827]], "sites_fractional": [["Si", 0.0031, 0.4977, 0.6275], ["Si", 0.1698, 0.8313, 0.6253], ["Si", 0.0033, 0.0012, 0.6245], ["Si", 0.1676, 0.3323, 0.6264], ["Si", 0.3358, 0.6663, 0.6254], ["Si", 0.335, 0.1656, 0.6254], ["Si", 0.5007, 0.4972, 0.6266], ["Si", 0.668, 0.8319, 0.6247], ["Si", 0.5027, 0.003, 0.6244], ["Si", 0.6704, 0.3361, 0.6261], ["Si", 0.8378, 0.6666, 0.6251], ["Si", 0.8344, 0.1658, 0.6255], ["C", 0.169, 0.665, 0.6118], ["C", 0.3338, 0.9986, 0.6111], ["C", 0.1692, 0.1674, 0.6111], ["C", 0.3354, 0.5001, 0.6117], ["C", 0.5017, 0.8334, 0.6111], ["C", 0.5016, 0.3328, 0.6111], ["C", 0.6692, 0.6652, 0.6118], ["C", 0.8341, 0.9988, 0.6113], ["C", 0.6694, 0.1684, 0.6112], ["C", 0.8382, 0.5015, 0.6115], ["C", 0.0032, 0.833, 0.6112], ["C", 0.0011, 0.3323, 0.6114], ["Si", 0.1667, 0.6658, 0.5682], ["Si", 0.3331, 0.9997, 0.5679], ["Si", 0.1673, 0.1672, 0.568], ["Si", 0.3335, 0.4998, 0.5683], ["Si", 0.5, 0.8331, 0.5678], ["Si", 0.5002, 0.3334, 0.5682], ["Si", 0.667, 0.6659, 0.5681], ["Si", 0.8333, 0.9999, 0.5679], ["Si", 0.6673, 0.1674, 0.568], ["Si", 0.8344, 0.5002, 0.5682], ["Si", 0.0006, 0.8329, 0.5679], ["Si", 0.0001, 0.3334, 0.5683], ["C", 0.1667, 0.5, 0.5536], ["C", 0.3333, 0.8333, 0.5536], ["C", 0.1667, 1.0, 0.5536], ["C", 0.3333, 0.3333, 0.5536], ["C", 0.5, 0.6667, 0.5536], ["C", 0.5, 0.1667, 0.5536], ["C", 0.6667, 0.5, 0.5536], ["C", 0.8333, 0.8333, 0.5536], ["C", 0.6667, 1.0, 0.5536], ["C", 0.8333, 0.3333, 0.5536], ["C", 0.0, 0.6667, 0.5536], ["C", 0.0, 0.1667, 0.5536], ["Si", 0.1667, 0.5, 0.5104], ["Si", 0.3333, 0.8333, 0.5104], ["Si", 0.1667, 1.0, 0.5104], ["Si", 0.3333, 0.3333, 0.5104], ["Si", 0.5, 0.6667, 0.5104], ["Si", 0.5, 0.1667, 0.5104], ["Si", 0.6667, 0.5, 0.5104], ["Si", 0.8333, 0.8333, 0.5104], ["Si", 0.6667, 1.0, 0.5104], ["Si", 0.8333, 0.3333, 0.5104], ["Si", 0.0, 0.6667, 0.5104], ["Si", 0.0, 0.1667, 0.5104], ["C", 0.1667, 0.6667, 0.496], ["C", 0.3333, 0.0, 0.496], ["C", 0.1667, 0.1667, 0.496], ["C", 0.3333, 0.5, 0.496], ["C", 0.5, 0.8333, 0.496], ["C", 0.5, 0.3333, 0.496], ["C", 0.6667, 0.6667, 0.496], ["C", 0.8333, 0.0, 0.496], ["C", 0.6667, 0.1667, 0.496], ["C", 0.8333, 0.5, 0.496], ["C", 0.0, 0.8333, 0.496], ["C", 0.0, 0.3333, 0.496], ["Si", 0.1667, 0.6667, 0.4529], ["Si", 0.3333, 0.0, 0.4529], ["Si", 0.1667, 0.1667, 0.4529], ["Si", 0.3333, 0.5, 0.4529], ["Si", 0.5, 0.8333, 0.4529], ["Si", 0.5, 0.3333, 0.4529], ["Si", 0.6667, 0.6667, 0.4529], ["Si", 0.8333, 0.0, 0.4529], ["Si", 0.6667, 0.1667, 0.4529], ["Si", 0.8333, 0.5, 0.4529], ["Si", 0.0, 0.8333, 0.4529], ["Si", 0.0, 0.3333, 0.4529], ["C", 1.0, 0.5, 0.4387], ["C", 0.1667, 0.8333, 0.4387], ["C", 0.0, 0.0, 0.4387], ["C", 0.1667, 0.3333, 0.4387], ["C", 0.3333, 0.6667, 0.4387], ["C", 0.3333, 0.1667, 0.4387], ["C", 0.5, 0.5, 0.4387], ["C", 0.6667, 0.8333, 0.4387], ["C", 0.5, 1.0, 0.4387], ["C", 0.6667, 0.3333, 0.4387], ["C", 0.8333, 0.6667, 0.4387], ["C", 0.8333, 0.1667, 0.4387], ["Si", 1.0, 0.5, 0.3955], ["Si", 0.1667, 0.8333, 0.3955], ["Si", 0.0, 0.0, 0.3955], ["Si", 0.1667, 0.3333, 0.3955], ["Si", 0.3333, 0.6667, 0.3955], ["Si", 0.3333, 0.1667, 0.3955], ["Si", 0.5, 0.5, 0.3955], ["Si", 0.6667, 0.8333, 0.3955], ["Si", 0.5, 1.0, 0.3955], ["Si", 0.6667, 0.3333, 0.3955], ["Si", 0.8333, 0.6667, 0.3955], ["Si", 0.8333, 0.1667, 0.3955], ["C", 0.1667, 0.6667, 0.3811], ["C", 0.3333, 0.0, 0.3811], ["C", 0.1667, 0.1667, 0.3811], ["C", 0.3333, 0.5, 0.3811], ["C", 0.5, 0.8333, 0.3811], ["C", 0.5, 0.3333, 0.3811], ["C", 0.6667, 0.6667, 0.3811], ["C", 0.8333, 0.0, 0.3811], ["C", 0.6667, 0.1667, 0.3811], ["C", 0.8333, 0.5, 0.3811], ["C", 0.0, 0.8333, 0.3811], ["C", 0.0, 0.3333, 0.3811], ["H", 0.1667, 0.6667, 0.3567], ["H", 0.3333, 0.0, 0.3567], ["H", 0.1667, 0.1667, 0.3567], ["H", 0.3333, 0.5, 0.3567], ["H", 0.5, 0.8333, 0.3567], ["H", 0.5, 0.3333, 0.3567], ["H", 0.6667, 0.6667, 0.3567], ["H", 0.8333, 0.0, 0.3567], ["H", 0.6667, 0.1667, 0.3567], ["H", 0.8333, 0.5, 0.3567], ["H", 0.0, 0.8333, 0.3567], ["H", 0.0, 0.3333, 0.3567], ["Si", 0.9974, 0.4996, 0.9996], ["Si", 0.1619, 0.8311, 0.999], ["Si", 0.9986, 0.0005, 1.0], ["Si", 0.1659, 0.3341, 0.9961], ["Si", 0.3269, 0.6651, 0.0003], ["Si", 0.3314, 0.1663, 0.0], ["Si", 0.4957, 0.501, 0.0006], ["Si", 0.6667, 0.8336, 0.9998], ["Si", 0.495, 0.9962, 0.0008], ["Si", 0.6644, 0.3353, 0.0002], ["Si", 0.8318, 0.6672, 0.0006], ["Si", 0.8318, 0.1675, 0.9984], ["C", 0.1632, 0.6664, 0.0144], ["C", 0.3302, 0.9983, 0.014], ["C", 0.166, 0.1692, 0.0134], ["C", 0.3287, 0.4994, 0.0134], ["C", 0.4977, 0.8309, 0.0138], ["C", 0.4969, 0.3338, 0.0143], ["C", 0.6647, 0.6673, 0.0144], ["C", 0.8314, 0.0006, 0.0139], ["C", 0.6634, 0.1658, 0.0137], ["C", 0.8322, 0.5003, 0.0145], ["C", 0.998, 0.8333, 0.0143], ["C", 0.9997, 0.3332, 0.0126], ["Si", 0.1658, 0.6667, 0.0574], ["Si", 0.3325, 0.9994, 0.0573], ["Si", 0.1666, 0.1678, 0.0568], ["Si", 0.3317, 0.4991, 0.057], ["Si", 0.4997, 0.8327, 0.0574], ["Si", 0.4992, 0.3331, 0.0574], ["Si", 0.6665, 0.6671, 0.0574], ["Si", 0.833, 0.0001, 0.0571], ["Si", 0.6663, 0.1666, 0.0571], ["Si", 0.8333, 0.4999, 0.0574], ["Si", 0.9998, 0.8331, 0.0573], ["Si", 0.0004, 0.333, 0.0565], ["C", 0.1667, 0.5, 0.0717], ["C", 0.3333, 0.8333, 0.0717], ["C", 0.1667, 1.0, 0.0717], ["C", 0.3333, 0.3333, 0.0717], ["C", 0.5, 0.6667, 0.0717], ["C", 0.5, 0.1667, 0.0717], ["C", 0.6667, 0.5, 0.0717], ["C", 0.8333, 0.8333, 0.0717], ["C", 0.6667, 1.0, 0.0717], ["C", 0.8333, 0.3333, 0.0717], ["C", 0.0, 0.6667, 0.0717], ["C", 0.0, 0.1667, 0.0717], ["Si", 0.1667, 0.5, 0.1149], ["Si", 0.3333, 0.8333, 0.1149], ["Si", 0.1667, 1.0, 0.1149], ["Si", 0.3333, 0.3333, 0.1149], ["Si", 0.5, 0.6667, 0.1149], ["Si", 0.5, 0.1667, 0.1149], ["Si", 0.6667, 0.5, 0.1149], ["Si", 0.8333, 0.8333, 0.1149], ["Si", 0.6667, 1.0, 0.1149], ["Si", 0.8333, 0.3333, 0.1149], ["Si", 0.0, 0.6667, 0.1149], ["Si", 0.0, 0.1667, 0.1149], ["C", 0.1667, 0.6667, 0.1293], ["C", 0.3333, 0.0, 0.1293], ["C", 0.1667, 0.1667, 0.1293], ["C", 0.3333, 0.5, 0.1293], ["C", 0.5, 0.8333, 0.1293], ["C", 0.5, 0.3333, 0.1293], ["C", 0.6667, 0.6667, 0.1293], ["C", 0.8333, 0.0, 0.1293], ["C", 0.6667, 0.1667, 0.1293], ["C", 0.8333, 0.5, 0.1293], ["C", 0.0, 0.8333, 0.1293], ["C", 0.0, 0.3333, 0.1293], ["Si", 0.1667, 0.6667, 0.1724], ["Si", 0.3333, 0.0, 0.1724], ["Si", 0.1667, 0.1667, 0.1724], ["Si", 0.3333, 0.5, 0.1724], ["Si", 0.5, 0.8333, 0.1724], ["Si", 0.5, 0.3333, 0.1724], ["Si", 0.6667, 0.6667, 0.1724], ["Si", 0.8333, 0.0, 0.1724], ["Si", 0.6667, 0.1667, 0.1724], ["Si", 0.8333, 0.5, 0.1724], ["Si", 0.0, 0.8333, 0.1724], ["Si", 0.0, 0.3333, 0.1724], ["C", 1.0, 0.5, 0.1866], ["C", 0.1667, 0.8333, 0.1866], ["C", 0.0, 0.0, 0.1866], ["C", 0.1667, 0.3333, 0.1866], ["C", 0.3333, 0.6667, 0.1866], ["C", 0.3333, 0.1667, 0.1866], ["C", 0.5, 0.5, 0.1866], ["C", 0.6667, 0.8333, 0.1866], ["C", 0.5, 1.0, 0.1866], ["C", 0.6667, 0.3333, 0.1866], ["C", 0.8333, 0.6667, 0.1866], ["C", 0.8333, 0.1667, 0.1866], ["Si", 1.0, 0.5, 0.2298], ["Si", 0.1667, 0.8333, 0.2298], ["Si", 0.0, 0.0, 0.2298], ["Si", 0.1667, 0.3333, 0.2298], ["Si", 0.3333, 0.6667, 0.2298], ["Si", 0.3333, 0.1667, 0.2298], ["Si", 0.5, 0.5, 0.2298], ["Si", 0.6667, 0.8333, 0.2298], ["Si", 0.5, 1.0, 0.2298], ["Si", 0.6667, 0.3333, 0.2298], ["Si", 0.8333, 0.6667, 0.2298], ["Si", 0.8333, 0.1667, 0.2298], ["C", 0.1667, 0.6667, 0.2442], ["C", 0.3333, 0.0, 0.2442], ["C", 0.1667, 0.1667, 0.2442], ["C", 0.3333, 0.5, 0.2442], ["C", 0.5, 0.8333, 0.2442], ["C", 0.5, 0.3333, 0.2442], ["C", 0.6667, 0.6667, 0.2442], ["C", 0.8333, 0.0, 0.2442], ["C", 0.6667, 0.1667, 0.2442], ["C", 0.8333, 0.5, 0.2442], ["C", 0.0, 0.8333, 0.2442], ["C", 0.0, 0.3333, 0.2442], ["H", 0.1667, 0.6667, 0.2686], ["H", 0.3333, 0.0, 0.2686], ["H", 0.1667, 0.1667, 0.2686], ["H", 0.3333, 0.5, 0.2686], ["H", 0.5, 0.8333, 0.2686], ["H", 0.5, 0.3333, 0.2686], ["H", 0.6667, 0.6667, 0.2686], ["H", 0.8333, 0.0, 0.2686], ["H", 0.6667, 0.1667, 0.2686], ["H", 0.8333, 0.5, 0.2686], ["H", 0.0, 0.8333, 0.2686], ["H", 0.0, 0.3333, 0.2686], ["Hf", 0.0303, 0.8704, 0.6906], ["O", 0.076, 0.2371, 0.8365], ["O", 0.4946, 0.9869, 0.9623], ["N", 0.1577, 0.6222, 0.8402], ["N", 0.5783, 0.2005, 0.8971], ["N", 0.6604, 0.3384, 0.9609], ["N", 0.6789, 0.3535, 0.6648], ["Hf", 0.4245, 0.0157, 0.7993], ["Ti", 0.1766, 0.6759, 0.6956], ["Hf", 0.8385, 0.9654, 0.7495], ["Hf", 0.9175, 0.23, 0.8094], ["N", 0.7009, 0.7315, 0.8424], ["O", 0.8502, 0.8368, 0.715], ["N", 0.0071, 0.1795, 0.904], ["N", 0.1674, 0.3383, 0.6655], ["N", 0.3573, 0.3417, 0.7232], ["O", 0.5395, 0.0043, 0.7648], ["O", 0.239, 0.0564, 0.8939], ["O", 0.6717, 0.5056, 0.7177], ["Hf", 0.4883, 0.4911, 0.7569], ["O", 0.1761, 0.3437, 0.958], ["O", 0.0286, 0.0843, 0.7822], ["O", 0.6557, 0.8201, 0.6628], ["N", 0.3438, 0.7961, 0.7192], ["Hf", 0.8372, 0.7179, 0.8744], ["O", 0.3424, 0.6739, 0.6645], ["O", 0.3195, 0.6729, 0.9623], ["Hf", 0.1663, 0.0016, 0.9388], ["O", 0.5516, 0.1976, 0.721], ["N", 0.1576, 0.8304, 0.9592], ["O", 0.9277, 0.9063, 0.8988], ["O", 0.3674, 0.5614, 0.8347], ["O", 0.8215, 0.1318, 0.7699], ["O", 0.1638, 0.8204, 0.6637], ["O", 0.6691, 0.9531, 0.7235], ["O", 0.5681, 0.2308, 0.7866], ["O", 0.5037, 0.3591, 0.8457], ["Ti", 0.1664, 0.3498, 0.9145], ["Ti", 0.2539, 0.6174, 0.8049], ["Hf", 0.496, 0.2965, 0.6908], ["O", 0.689, 0.563, 0.8982], ["O", 0.499, 0.5071, 0.9632], ["Ti", 0.117, 0.8161, 0.7551], ["O", 0.1504, 0.4887, 0.7184], ["Hf", 0.6853, 0.2075, 0.7527], ["O", 0.8674, 0.3516, 0.7238], ["O", 0.6592, 0.9925, 0.911], ["O", 0.5055, 0.8616, 0.861], ["N", 0.2445, 0.994, 0.7794], ["Hf", 0.3082, 0.345, 0.8314], ["Hf", 0.6571, 0.5083, 0.941], ["O", 0.825, 0.3072, 0.8448], ["Hf", 0.6689, 0.3616, 0.8219], ["Hf", 0.6019, 0.8261, 0.8241], ["O", 0.3204, 0.7922, 0.9082], ["Hf", 0.3284, 0.6579, 0.8748], ["O", 0.3422, 0.1638, 0.6627], ["O", 0.2702, 0.3133, 0.8811], ["N", 0.5065, 0.1142, 0.8415], ["O", 0.5047, 0.002, 0.6617], ["Hf", 0.4839, 0.7919, 0.7549], ["O", 0.8194, 0.6591, 0.9631], ["N", 0.8203, 0.1607, 0.9592], ["Hf", 0.0829, 0.086, 0.8717], ["O", 0.3305, 0.3191, 0.7847], ["Ti", 0.0951, 0.9825, 0.8053], ["N", 0.1296, 0.4967, 0.898], ["Ti", 0.4303, 0.1837, 0.8722], ["O", 0.7509, 0.0406, 0.8313], ["N", 0.5103, 0.6542, 0.7202], ["O", 0.9894, 0.6547, 0.8957], ["O", 0.8394, 0.1642, 0.6631], ["O", 0.0076, 0.9963, 0.6616], ["Hf", 0.7876, 0.6991, 0.8042], ["N", 0.0072, 0.4969, 0.6673], ["O", 0.665, 0.8371, 0.9612], ["O", 0.8373, 0.5684, 0.8384], ["O", 0.2404, 0.1233, 0.8355], ["N", 0.9726, 0.8091, 0.778], ["Hf", 0.6438, 0.0785, 0.8681], ["N", 0.0004, 0.0014, 0.961], ["Hf", 0.1251, 0.6576, 0.9322], ["Ti", 0.0244, 0.4667, 0.7571], ["O", 0.3234, 0.1531, 0.9624], ["O", 0.3796, 0.5837, 0.773], ["O", 0.005, 0.511, 0.9623], ["O", 0.8467, 0.6741, 0.6645], ["O", 0.1285, 0.649, 0.7728], ["Hf", 0.5179, 0.8687, 0.6892], ["N", 0.0268, 0.6872, 0.7166], ["N", 0.6863, 0.8067, 0.7796], ["O", 0.1548, 0.9878, 0.7251], ["O", 0.0991, 0.3983, 0.7851], ["N", 0.4039, 0.807, 0.8011], ["Hf", 0.9872, 0.5103, 0.8654], ["O", 0.9897, 0.8918, 0.8405], ["N", 0.4999, 0.4978, 0.6663], ["O", 0.4565, 0.6433, 0.9059], ["Hf", 0.6699, 0.6691, 0.6932], ["Hf", 0.6454, 0.1636, 0.9405], ["Hf", 0.994, 0.2879, 0.6916], ["O", 0.8491, 0.3771, 0.7836], ["Hf", 0.1987, 0.1723, 0.7481], ["O", 0.6423, 0.5024, 0.7895], ["Hf", 0.4873, 0.7978, 0.9341], ["Hf", 0.3312, 0.4834, 0.6934], ["O", 0.0238, 0.1637, 0.7256], ["Hf", 0.8601, 0.023, 0.9338], ["Hf", 0.841, 0.489, 0.6929]]}, "definitions": "The barrier for holes is the channel's valence edge less the insulator's, and that for electrons is the insulator's conduction edge less the channel's. By our own rule, the glass's valence edge passes over one filled level for every 20 anions, which in oxides usually puts it 0.2 to 0.7 eV under the highest, and with nitrogen can put it further. Its conduction edge passes over up to as many empty levels that are spread over fewer than ten atoms.", "run_times": ["r²SCAN and HSE06 on the channel's crystal (8 atoms): 8 s on 16 vCPUs (Intel Xeon).", "melt, quench and vibrations of the glass with PET-MAD, 6 runs (104 atoms): 1,511 to 1,883 s each on 4 vCPUs (AMD EPYC).", "r²SCAN relaxation of the glass in the DFT code, 6 runs (104 atoms): 272 to 624 s each on 16 vCPUs (AMD EPYC, Intel Xeon).", "levels of the glass in the DFT code, once with HSE06 and twice with dielectric-dependent PBE0, 6 runs (104 atoms): 432 to 703 s each on 16 vCPUs (AMD EPYC, Intel Xeon).", "melt and quench of the insulator on the channel with PET-MAD, 10 runs (277 atoms): 632 to 1,526 s each on 16 vCPUs (AMD EPYC, Intel Xeon).", "r²SCAN relaxation of the stack in the DFT code, 10 runs (373 atoms): 254 to 580 s each on 16 vCPUs (AMD EPYC, Intel Xeon)."]}